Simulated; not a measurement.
{"formula": "Ru2VGe", "space_group": "Fm-3m", "property": "relaxed structure and ground state", "method": {"name": "r²SCAN0", "program": "dft", "in_general": "The crystal is relaxed with density functional theory in a plane-wave PAW code, using r²SCAN0, a hybrid of r²SCAN with a quarter of exact exchange, with spin. DFT starts from a learned potential's guess (PET-MAD or PET-OMat) where that lies near the starting structure, and from the starting structure too where the guess goes far. A few collinear magnetic orders are tried wherever a moment survives, and the relaxation keeps the starting symmetry unless such an order lowers it. All this is at 0 K, for perfectly ordered crystals, without zero-point energy, spin–orbit coupling, a Hubbard U or long-range dispersion forces. Here r²SCAN relaxes each crystal first and searches its magnetic orders. r²SCAN0 then relaxes it again on a coarser k-mesh, and its energy is corrected to the usual mesh by the change that r²SCAN shows between the two. In HSE06, where we tested it, that leaves an error of about 2 meV per atom in an insulator, and up to 20 in a metal. Where both functionals give a crystal no moments and a gap of over 0.15 eV, and r²SCAN shows that the coarser mesh displaces its structure, that is corrected in the same way."}, "caution": "Some of these results are doubtful; see the notes after them.", "values": {"volume_Å3_per_atom": 13.14, "density_g_per_cm3": 10.29, "formation_energy_eV_per_atom": -0.822, "band_gap_eV": 0.63, "least_direct_gap_eV": 1.58, "magnetic_order": "antiferromagnetic", "net_spin_moment_μB_per_formula_unit": 0.0, "largest_atomic_spin_moment_μB": 1.13}, "structure": {"cell": {"a": 5.946}, "sites": [["Ru", "8c", 0.25, 0.25, 0.25], ["V", "4a", 0, 0, 0], ["Ge", "4b", 0.5, 0.5, 0.5]], "relaxed_in": "r²SCAN0", "starting_structure": "a calculated one from the Materials Project", "before_relaxation": {"space_group": "Fm-3m", "cell": {"a": 5.99}, "sites": [["Ru", "8c", 0.25, 0.25, 0.25], ["V", "4a", 0, 0, 0], ["Ge", "4b", 0.5, 0.5, 0.5]]}}, "notes_on_the_results": {"notes": ["Relaxed Ru₂VGe: space group Fm-3m, 4 atoms in the primitive cell, 13.14 Å³ per atom, 10.29 g/cm³", "Neighbours: Ru has 4 V at 2.57 Å, 4 Ge at 2.57 Å and 6 Ru at 2.97 Å. V has 8 Ru at 2.57 Å and 6 Ge at 2.97 Å. Ge has 8 Ru at 2.57 Å and 6 V at 2.97 Å.", "Formation energy: −0.822 eV per atom, from hcp Ru (space group P6_3/mmc), bcc V (space group Im-3m, ferromagnetic in the lowest state that our search found in r²SCAN0, unlike the real metal) and Ge (space group Fd-3m).", "Magnetism: antiferromagnetic, with no net moment. Spins are opposed in 2/3 of the V–V pairs at 4.20 Å and in none at 5.95 Å. The spins form alternating (100) layers, 3.0 Å apart. The moments within atomic spheres, whose radii are about 0.4 of each atom's shortest bond and so grow with it, are V ±1.13 μB. r²SCAN searched the magnetic orders from six collinear starts, and its best with opposed spins was then relaxed in r²SCAN0, as were parallel spins. In r²SCAN0 it lies 555 meV per V below them, give or take 80 on these k-meshes. So that difference isn't given as the energy between orders. In r²SCAN itself, the best order with opposed spins lies 3.9 meV per V above parallel spins.", "r²SCAN0 began from r²SCAN's result, and ran on a coarser k-mesh. r²SCAN makes this crystal a metal, unlike r²SCAN0, so it can't correct the energy for that mesh, which may leave it off by a few meV per atom.", "r²SCAN had relaxed the crystal to 13.38 Å³ per atom.", "Band gap (r²SCAN0): 0.63 eV, indirect. The least direct gap is 1.58 eV. That is in the zone of the magnetic cell, which is twice as large as the crystal's primitive cell and folds its bands. On this structure r²SCAN has no gap."]}, "run_times": {"this_calculation": ["The learned potential PET-OMat, first guess at the structure, which DFT may not use (4 atoms): 8 s on 4 vCPUs (Intel Xeon).", "r²SCAN single point, 12 runs: from 4 s (4 atoms, 6×6×6 k-mesh, spin-polarised) to 21 s (16 atoms, 216 k-points, spin-polarised, light settings) on 4 vCPUs (AMD EPYC), summing to 2.0 min.", "r²SCAN single point (8 atoms, 2,048 k-points, spin-polarised): 13 s on 16 vCPUs (AMD EPYC).", "r²SCAN relaxation (4 atoms, 9×9×9 k-mesh, spin-polarised, 5 steps): 6 s on 4 vCPUs (AMD EPYC).", "r²SCAN relaxation, 2 runs (spin-polarised): 7 s (4 atoms, 16×16×16 k-mesh, 3 steps) and 18 s (8 atoms, 2,048 k-points, 4 steps) on 16 vCPUs (AMD EPYC).", "r²SCAN0 single point, 4 runs (spin-polarised): from 1.7 min (8 atoms, 245 k-points) to 3.2 min (8 atoms, 216 k-points) on 16 vCPUs, summing to 9.2 min.", "r²SCAN0 single point, 2 runs (8 atoms, spin-polarised): 31 s (245 k-points) and 45 s (216 k-points) on 16 vCPUs (AMD EPYC).", "r²SCAN0 relaxation (8 atoms, 216 k-points, spin-polarised, 5 steps): 5.5 min on 16 vCPUs (Intel Xeon).", "r²SCAN0 relaxation (4 atoms, 432 k-points, spin-polarised, 5 steps): 3.1 min on 16 vCPUs (AMD EPYC).", "r²SCAN single point with band energies (8 atoms, 810 k-points, bands at 207 k-points, spin-polarised): 10 s on 16 vCPUs (AMD EPYC).", "r²SCAN0 single point with band energies (8 atoms, 245 k-points, bands at 5 k-points, spin-polarised): 43 s on 16 vCPUs (AMD EPYC).", "Together these used 5.7 vCPU-hours."]}}